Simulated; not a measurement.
{"formula": "TlBr2", "space_group": "Pnna", "property": "Seebeck coefficient against doping and temperature", "of": {"carriers": "holes"}, "method": {"name": "Boltzmann equation at a constant relaxation time, on HSE06's bands with spin–orbit coupling, as our own script fitted them to its levels and r²SCAN's", "program": "The DFT code and BoltzTraP2 26.3.1", "known_error": "In our only tests with gaps over 1 eV in r²SCAN, on three oxides and TiCoSb, whose gaps reach 2.2 eV, it fell short of all 14 measured coefficients, typically by a third. Our checks add no k-points between the lines that a note describes, so a value can occasionally be off by several times what they show, above all where many bands cross near an edge, as in a supercell."}, "notes": ["Each mass is that of one parabolic band with as many holes and the same conductivity or Seebeck coefficient.", "The values without an axis are for grains of all orientations side by side.", "While one sign of carrier conducts, the coefficient depends on how the relaxation time changes with energy, and not on its length. The second set of values has scattering in proportion to the density of states, which in doped crystals missed measurements by more, nearly always falling short, and sometimes had the wrong sign.", "The highest power factor is sought among the dopings of 10¹⁷ to 10²¹ per cm³ that give the coefficient the carriers' own sign, and leave the Fermi level within 0.5 eV of the gap.", "Doping only moves the Fermi level in the static crystal's bands, which is crude at 10²¹ per cm³. Phonon drag and polarons are left out, and whether the crystal can be so doped or so heated isn't calculated.", "The remaining notes are on the crystal's structure and ground state.", "The gap of a halide in r²SCAN+rVV10 is typically 25 to 35% too narrow, by our tests."], "values": {"net_doping_per_cm3": [1e+18, 1e+19, 1e+20, 1e+21], "seebeck_coefficient_microvolt_per_K": {"300 K": [621, 424, 236, 87], "600 K": [708, 510, 313, 121], "900 K": [740, 542, 344, 144]}, "seebeck_coefficient_with_scattering_by_density_of_states_microvolt_per_K": {"300 K": [542, 345, 157, 33], "600 K": [647, 449, 254, 82], "900 K": [701, 503, 306, 120]}, "seebeck_coefficient_by_axis_microvolt_per_K": {"a": {"300 K": [645, 448, 264, 120], "600 K": [737, 539, 342, 146], "900 K": [761, 563, 364, 161]}, "b": {"300 K": [640, 443, 257, 110], "600 K": [733, 535, 338, 146], "900 K": [770, 572, 374, 178]}, "c": {"300 K": [612, 414, 224, 68], "600 K": [691, 493, 296, 102], "900 K": [723, 525, 326, 126]}}, "conductivity_over_relaxation_time_1e18_per_ohm_m_s": {"300 K": [0.012, 0.12, 1.1, 7.8], "600 K": [0.0076, 0.076, 0.73, 5.8], "900 K": [0.0054, 0.054, 0.53, 4.4]}, "conductivity_over_relaxation_time_by_axis_1e18_per_ohm_m_s": {"a": {"300 K": [0.0071, 0.07, 0.68, 6.2], "600 K": [0.0057, 0.057, 0.57, 5.1], "900 K": [0.0046, 0.046, 0.46, 4.1]}, "b": {"300 K": [0.0035, 0.035, 0.33, 2.9], "600 K": [0.0027, 0.027, 0.26, 2.3], "900 K": [0.0022, 0.022, 0.22, 2.0]}, "c": {"300 K": [0.025, 0.25, 2.3, 14], "600 K": [0.014, 0.14, 1.4, 9.9], "900 K": [0.0095, 0.095, 0.92, 7.2]}}, "fermi_level_below_the_valence_band_top_eV": {"300 K": [-0.12, -0.06, 0.0, 0.09], "600 K": [-0.32, -0.2, -0.08, 0.07], "900 K": [-0.53, -0.35, -0.17, 0.03]}, "conductivity_mass_in_electron_masses": {"300 K": [2.4, 2.4, 2.5, 3.6], "600 K": [3.7, 3.7, 3.8, 4.9], "900 K": [5.2, 5.2, 5.3, 6.4]}, "seebeck_mass_in_electron_masses": {"300 K": [2.7, 2.7, 2.8, 3.0], "600 K": [2.6, 2.6, 2.6, 2.3], "900 K": [2.3, 2.3, 2.2, 1.9]}, "highest_power_factor_over_relaxation_time_1e10_W_per_m_K2_s": {"300 K": 7.6, "600 K": 10, "900 K": 10}, "doping_at_that_power_factor_per_cm3": {"300 K": 4e+20, "600 K": 4e+20, "900 K": 6e+20}, "seebeck_coefficient_at_that_power_factor_microvolt_per_K": {"300 K": 148, "600 K": 188, "900 K": 195}, "gap_of_these_bands_eV": 2.3}, "structure": {"cell": {"a": 7.986, "b": 10.144, "c": 10.429}, "sites": [["Tl", "4c", 0.25, 0, 0.1779], ["Tl", "4d", 0.676, 0.25, 0.25], ["Br", "8e", -0.0055, 0.0503, 0.3248], ["Br", "8e", 0.1432, 0.6956, 0.4599]], "relaxed_in": "r²SCAN+rVV10", "starting_structure": "a measured one from the Crystallography Open Database"}, "ground_state": {"method": "r²SCAN+rVV10", "program": "dft", "energy_above_hull_meV_per_atom": 1, "magnetic_order": "none"}, "notes_on_the_results": {"notes": ["The bands are r²SCAN's, corrected by a fit to HSE06's own levels at 35 k-points. Near the edges the fit misses a point that is left out of it by about 2 meV, on average.", "The bands have a gap of 2.30 eV, against a gap of 1.73 eV in r²SCAN with spin–orbit coupling.", "Within 0.3 eV of their top, the valence bands have maxima at Γ (one valley), at the zone-boundary point k = (0, 0.5, 0) (one valley, 0.05 eV lower), at a point near k = (0.5, 0.28, 0.5) (2 valleys, 0.10 eV lower), at the zone-boundary point k = (0.5, 0.5, 0.5) (one valley, 0.14 eV lower) and further off at other points. Here k is in the reciprocal axes of the conventional cell. Valleys with a barrier of under 15 meV between them count as one. Where two bands cross, the interpolation can make the crossing look like a valley.", "The sums count the calculated bands' states within 1.2 eV of the band edges, with BoltzTraP2's limit on the Fermi function's argument (fd._FD_XMAX) set to 60. For the second set, our script finds the mean squared velocity at each energy in bins of 0.005 meV, on up to eight randomly shifted k-meshes.", "BoltzTraP2 interpolated the bands from 227 k-points that symmetry leaves distinct, and misses further points near the edges by about 2 meV. The crystal's lattice planes lie up to 10.4 Å apart, so each k-point near a band edge was put on a line of 12 across the zone, at right angles to those planes. As a check, the sums were repeated with lines of half as many, and with a Fourier series that is smoother from one line to the next, each time with other random shifts. That changes the given tables of Seebeck coefficients and conductivities by 2% or less, with a coefficient's size taken as at least 86 μV/K and at most 500."]}, "run_times": {"this_property": ["r²SCAN single point (24 atoms, 3×3×3 k-mesh): 26 s on 4 vCPUs (AMD EPYC).", "r²SCAN single point (24 atoms, 54 k-points): 12 s on 16 vCPUs (AMD EPYC).", "r²SCAN single point with band energies, 2 runs (24 atoms, 3×3×3 k-mesh): 8 s (bands at 4 k-points) and 18 s (bands at 47 k-points) on 16 vCPUs (AMD EPYC).", "r²SCAN+SOC single point with band energies, 7 runs (24 atoms, 3×3×3 k-mesh): from 10 s (bands at 4 k-points) to 2.3 min (bands at 40 k-points) on 16 vCPUs, summing to 5.2 min.", "Gaussian-process model of a hybrid's correction to the bands, 3 runs: 1 to 2 s each on 4 vCPUs (Intel Xeon), summing to 4 s.", "HSE06+SOC single point with band energies, 5 runs (24 atoms, 8 k-points, bands at 6 k-points, light settings): 2.2 to 4.0 min each on 32 vCPUs (Intel Xeon), summing to 14 min.", "r²SCAN+SOC single point with band energies, 2 runs (24 atoms, 3×3×3 k-mesh): 1.9 min (bands at 70 k-points) and 3.8 min (bands at 69 k-points) on 16 vCPUs (Intel Xeon).", "BoltzTraP2, band interpolation and Boltzmann transport, 3 runs (24 atoms, 23 bands): from 11 s to 12 s (both of those: 227 irreducible k-points) on 4 vCPUs (Intel Xeon), summing to 34 s.", "BoltzTraP2, band interpolation and search for valleys (24 atoms, 23 bands, 94 irreducible k-points): 2 s on 4 vCPUs (Intel Xeon).", "Together these used 11 vCPU-hours."]}}